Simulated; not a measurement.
{"material": "amorphous SiO₂/largely crystalline HfO₂ with an oxide layer of 75% Ho and 25% Nb", "family": "dipole layers between amorphous silica and largely crystalline hafnia", "design": {"dopant": "Nb", "codopant": "Ho", "share": 75}, "added_cations_1e14_per_cm2": {"Ho": 5.44, "Nb": 1.81}, "method": "Learned potentials made this structure. NEP89 quenched the two films, and PET-MAD relaxed them, and then, with every mass set to 25 u, melted the middle of the stack at 5000 K, held it at 3200 K for 4.5 ps, cooled it to 1400 K in 9 ps and then to 100 K, and relaxed it. r²SCAN in our DFT code at 500 eV (PAW, Γ point, dipole correction) then relaxed it for up to 12 steps, towards 0.12 eV/Å. Atoms tagged 0 stayed where the potentials put them, and those tagged 2 moved as one body. The undoped stacks' and crystalline oxides' values were calculated beforehand in our DFT code, with the same PAW files. A threshold shift is the vacuum step of a blank, which is the same stack with a layer of HfO₂, less this stack's. The learned potential is poor for open 4f shells, so it melted Y in place of Ho, and only the DFT relaxation tells the two apart. There Ho is trivalent, with its 4f electrons held in the core, so their levels are left out of the gap.", "check_against_measurements": "This method missed its check: for six elements, differences between mean shifts were 0.32 V off, where 0.25 was allowed and predicting no change gives 0.44. That supports a large change's direction, and not its size. The other quantities are unchecked. No measured shift was compared for Ho. No measured shift was compared for Nb.", "limits": "There is no silicon channel, gate metal or fixed charge, and the layer was put at the interface by hand. The potentials have no explicit long-range electrostatics. PET-MAD's energies favour large dipoles more than r²SCAN's do, so it probably exaggerates differences between layers. The slab's free faces can set its gap. The melt's height is fixed by an assumed volume for each oxide, which the added thickness mostly repeats.", "note": "This is one small glass. Its step scatters from glass to glass by 0.6 to 1.2 V, depending on the layer, so only the mean of many is a prediction. A state's shares are as our DFT code divides it among the atoms, and another division would give other shares.", "caution": "Some of these results are doubtful; see the notes after them.", "zero_of_the_shifts": "The blank only adds HfO₂ to HfO₂, which should shift nothing, yet its vacuum step lies 0.26 ± 0.05 V from that of the stack with no layer, for an unknown cause. So the zero of these shifts is unsure by about that much, and those from the blank were mostly more negative than the measured ones.", "threshold_shift_of_all_cells_V": {"mean": -0.393, "standard_error": 0.077, "cells": 127, "mean_from_the_stack_with_no_layer": -0.137}, "r2SCAN": {"vacuum_step_hafnia_less_silica_eV": -0.092, "slab_gap_eV": 3.024, "highest_filled_state_shares": {"O": 0.94, "Si": 0.0, "Hf": 0.06, "Ho": 0.0, "Nb": 0.0}, "lowest_empty_state_shares": {"O": 0.32, "Si": 0.01, "Hf": 0.0, "Ho": 0.03, "Nb": 0.64}, "threshold_shift_V": -1.496, "largest_force_left_eV_per_angstrom": 0.066, "dopants": {"Ho": {"effective_coordination_number": 4.87, "oxygen_bond_angstrom": 2.239, "share_of_its_oxygens_on_Si": 0.41, "share_of_its_oxygens_on_Hf": 0.55}, "Nb": {"effective_coordination_number": 4.94, "oxygen_bond_angstrom": 1.94, "share_of_its_oxygens_on_Si": 0.27, "share_of_its_oxygens_on_Hf": 0.55}}, "Si_O_Si_bridges": 40, "oxygens_on_one_Si": 16, "O_O_bonds": 0}, "structure_from_the_learned_potentials": {"cell_angstrom": [10.5, 10.5, 29.0], "elements": "O Si O O Si O O O O O O O Si Si O O Si Si O O Si O O O O O O Si Si O Si Si O Si Si Si O Si O O O Si Si O O O O O Si Si O O Si Si O O O O O O Si O O O O Si O O O O Si O O O O Hf O O Hf O O O O O O O Hf O O O O O O Hf O O O O Hf O O O Hf Hf O O Hf Hf O O O O O O O O Hf O Hf O Hf Hf O Hf O Hf O Hf O Hf Hf O Hf O O Hf O Hf Hf O O Hf O Hf O O Ho O O O O O Nb O O Nb Ho Ho O Ho Ho Ho O O O O", "tags": "1110101000100111000001001001111110110001010111110001001000010100101100101222221122111122212121221122121111222111111212221222212121112121222112111111111111111111111111", "positions_angstrom": [[3.418, 5.815, 9.955], [2.377, 6.634, 10.859], [10.064, 4.09, 9.682], [10.174, 3.996, 5.05], [4.923, 2.305, 11.068], [6.128, 1.006, 5.528], [3.605, 1.576, 11.761], [4.032, 7.667, 8.152], [0.287, 7.834, 7.366], [8.171, 8.088, 7.716], [7.208, 9.603, 10.431], [9.475, 1.37, 5.442], [5.433, 10.312, 6.423], [3.413, 4.297, 9.379], [9.92, 8.452, 9.712], [0.812, 8.744, 12.195], [9.619, 8.668, 8.116], [2.504, 10.096, 6.684], [2.319, 4.42, 5.429], [2.261, 8.677, 5.882], [0.765, 8.012, 5.822], [6.71, 7.14, 9.686], [1.303, 0.606, 6.311], [10.314, 9.224, 5.211], [5.405, 10.152, 13.623], [5.412, 8.695, 6.105], [7.575, 3.194, 5.352], [2.617, 5.882, 13.575], [8.828, 2.048, 16.574], [5.522, 1.29, 9.948], [6.118, 8.406, 10.488], [8.114, 0.415, 10.892], [1.029, 5.76, 11.017], [4.936, 7.294, 6.848], [3.383, 7.645, 15.803], [0.786, 4.136, 10.74], [6.409, 2.52, 7.655], [6.594, 1.3, 8.716], [6.242, 6.45, 7.295], [2.059, 3.578, 9.894], [8.523, 5.543, 8.274], [10.033, 9.038, 11.252], [10.264, 0.127, 6.095], [7.979, 1.376, 9.576], [3.008, 4.393, 13.176], [10.175, 1.071, 16.488], [3.464, 6.284, 14.878], [1.411, 2.73, 14.96], [9.132, 2.937, 5.759], [0.816, 5.0, 5.683], [6.099, 10.469, 7.905], [2.27, 8.086, 10.14], [6.217, 2.586, 6.029], [9.75, 4.507, 8.148], [2.983, 6.97, 12.358], [9.269, 3.171, 7.363], [0.504, 5.069, 7.281], [4.152, 6.164, 5.971], [0.719, 6.55, 5.118], [4.626, 9.047, 10.157], [3.755, 4.588, 6.202], [6.002, 7.976, 12.063], [2.544, 9.824, 8.276], [3.454, 4.271, 7.765], [8.816, 8.476, 12.233], [7.463, 6.754, 8.287], [5.903, 2.722, 12.258], [9.701, 0.119, 11.011], [3.888, 0.28, 6.282], [4.923, 3.544, 5.703], [3.371, 8.718, 9.14], [9.679, 10.195, 7.558], [1.354, 0.653, 20.053], [2.776, 2.478, 21.93], [0.05, 2.47, 22.124], [4.18, 7.72, 22.42], [2.808, 0.721, 23.881], [8.06, 0.722, 23.881], [2.773, 6.172, 19.881], [1.54, 7.736, 19.578], [0.044, 5.967, 22.129], [8.054, 4.221, 23.895], [10.004, 8.162, 16.046], [9.112, 0.718, 20.313], [1.038, 6.056, 13.908], [1.349, 4.704, 16.65], [9.427, 4.217, 22.42], [2.804, 4.219, 23.89], [0.369, 0.715, 23.939], [9.465, 9.334, 18.471], [2.767, 5.964, 21.933], [8.416, 1.697, 18.128], [8.017, 5.964, 21.934], [8.15, 5.848, 19.754], [8.027, 2.48, 21.934], [0.05, 9.465, 22.121], [6.563, 0.336, 20.01], [6.826, 4.238, 20.125], [1.518, 2.469, 23.512], [8.057, 7.718, 23.885], [9.606, 6.309, 18.103], [5.615, 7.724, 23.95], [0.496, 8.053, 17.759], [3.073, 3.561, 16.206], [6.967, 8.264, 18.509], [4.06, 4.073, 20.161], [4.18, 4.221, 22.419], [6.769, 2.473, 23.517], [5.296, 9.469, 22.128], [9.36, 3.609, 16.697], [9.448, 4.416, 20.086], [0.546, 2.549, 18.779], [5.847, 2.559, 18.526], [3.996, 9.588, 18.254], [2.821, 2.197, 17.589], [0.365, 7.718, 23.945], [0.097, 4.403, 18.258], [5.62, 0.721, 23.942], [9.432, 7.716, 22.417], [5.613, 4.221, 23.948], [7.985, 9.428, 19.843], [4.186, 0.723, 22.416], [2.805, 7.718, 23.887], [6.764, 5.97, 23.52], [5.301, 2.474, 22.127], [2.487, 2.398, 19.714], [5.293, 5.972, 22.133], [2.742, 9.666, 19.761], [2.774, 9.468, 21.931], [5.033, 7.975, 18.332], [10.358, 0.67, 18.638], [1.384, 9.936, 17.808], [1.516, 9.465, 23.512], [4.266, 6.091, 18.588], [8.026, 9.468, 21.932], [7.332, 2.092, 19.849], [0.362, 4.216, 23.946], [9.437, 0.717, 22.414], [6.767, 9.47, 23.514], [3.791, 0.873, 20.292], [4.785, 4.243, 16.844], [1.513, 5.965, 23.516], [4.063, 7.903, 20.312], [2.329, 2.449, 13.135], [1.862, 0.531, 13.63], [4.913, 7.769, 16.351], [10.422, 4.389, 14.902], [7.626, 0.551, 12.464], [8.877, 7.643, 20.404], [8.897, 5.966, 14.84], [7.623, 8.542, 14.664], [6.922, 5.655, 18.063], [5.457, 4.357, 18.663], [2.884, 8.921, 14.887], [3.878, 2.246, 14.791], [6.984, 9.239, 13.128], [5.968, 1.786, 14.132], [1.846, 0.599, 15.872], [4.631, 3.593, 10.116], [8.009, 7.032, 16.501], [10.013, 7.664, 13.978], [3.019, 9.505, 12.799], [2.264, 7.444, 16.95], [7.733, 1.917, 15.422], [1.703, 4.581, 19.462], [0.671, 3.32, 12.132]]}, "structure_after_r2SCAN": {"cell_angstrom": [10.5, 10.5, 29.0], "elements": "O Si O O Si O O O O O O O Si Si O O Si Si O O Si O O O O O O Si Si O Si Si O Si Si Si O Si O O O Si Si O O O O O Si Si O O Si Si O O O O O O Si O O O O Si O O O O Si O O O O Hf O O Hf O O O O O O O Hf O O O O O O Hf O O O O Hf O O O Hf Hf O O Hf Hf O O O O O O O O Hf O Hf O Hf Hf O Hf O Hf O Hf O Hf Hf O Hf O O Hf O Hf Hf O O Hf O Hf O O Ho O O O O O Nb O O Nb Ho Ho O Ho Ho Ho O O O O", "tags": "1110101000100111000001001001111110110001010111110001001000010100101100101222221122111122212121221122121111222111111212221222212121112121222112111111111111111111111111", "positions_angstrom": [[3.426, 5.822, 9.925], [2.387, 6.676, 10.799], [10.049, 4.099, 9.679], [10.174, 3.996, 5.05], [4.916, 2.293, 11.038], [6.128, 1.006, 5.528], [3.594, 1.545, 11.681], [4.032, 7.667, 8.152], [0.287, 7.834, 7.366], [8.171, 8.088, 7.716], [7.213, 9.63, 10.416], [9.475, 1.37, 5.442], [5.433, 10.312, 6.423], [3.405, 4.301, 9.378], [9.91, 8.453, 9.7], [0.875, 8.84, 12.095], [9.619, 8.668, 8.116], [2.504, 10.096, 6.684], [2.319, 4.42, 5.429], [2.261, 8.677, 5.882], [0.765, 8.012, 5.822], [6.716, 7.154, 9.681], [1.303, 0.606, 6.311], [10.314, 9.224, 5.211], [5.394, 10.25, 13.507], [5.412, 8.695, 6.105], [7.575, 3.194, 5.352], [2.657, 5.971, 13.482], [8.872, 2.21, 16.342], [5.514, 1.278, 9.924], [6.133, 8.42, 10.492], [8.137, 0.445, 10.859], [1.019, 5.833, 10.93], [4.936, 7.294, 6.848], [3.369, 7.786, 15.676], [0.764, 4.213, 10.73], [6.409, 2.52, 7.655], [6.594, 1.3, 8.716], [6.242, 6.45, 7.295], [2.047, 3.605, 9.932], [8.523, 5.543, 8.274], [10.058, 9.098, 11.209], [10.264, 0.127, 6.095], [7.98, 1.405, 9.549], [3.043, 4.468, 13.114], [10.237, 1.264, 16.282], [3.462, 6.393, 14.796], [1.403, 2.828, 14.791], [9.132, 2.937, 5.759], [0.816, 5.0, 5.683], [6.099, 10.469, 7.905], [2.251, 8.101, 10.061], [6.217, 2.586, 6.029], [9.75, 4.507, 8.148], [3.032, 7.039, 12.262], [9.269, 3.171, 7.363], [0.504, 5.069, 7.281], [4.152, 6.164, 5.971], [0.719, 6.55, 5.118], [4.632, 9.054, 10.153], [3.755, 4.588, 6.202], [6.035, 8.002, 12.058], [2.544, 9.824, 8.276], [3.454, 4.271, 7.765], [8.858, 8.567, 12.213], [7.463, 6.754, 8.287], [5.88, 2.737, 12.219], [9.729, 0.168, 10.919], [3.888, 0.28, 6.282], [4.923, 3.544, 5.703], [3.388, 8.733, 9.128], [9.679, 10.195, 7.558], [1.402, 0.905, 19.832], [2.817, 2.75, 21.66], [0.091, 2.742, 21.855], [4.221, 7.991, 22.15], [2.849, 0.993, 23.611], [8.101, 0.994, 23.612], [2.825, 6.451, 19.603], [1.566, 8.018, 19.421], [0.085, 6.238, 21.86], [8.095, 4.492, 23.626], [10.044, 8.348, 15.887], [9.148, 0.98, 20.061], [1.073, 6.151, 13.739], [1.315, 4.859, 16.324], [9.468, 4.489, 22.151], [2.845, 4.49, 23.621], [0.41, 0.987, 23.67], [9.506, 9.602, 18.239], [2.808, 6.236, 21.663], [8.458, 1.91, 17.895], [8.058, 6.236, 21.665], [8.169, 6.097, 19.511], [8.068, 2.752, 21.665], [0.092, 9.736, 21.852], [6.609, 0.604, 19.755], [6.81, 4.519, 19.905], [1.559, 2.741, 23.243], [8.098, 7.989, 23.616], [9.637, 6.532, 17.884], [5.656, 7.996, 23.68], [0.494, 8.281, 17.633], [3.04, 3.742, 15.982], [7.034, 8.47, 18.264], [4.058, 4.32, 19.888], [4.221, 4.493, 22.15], [6.81, 2.744, 23.248], [5.337, 9.741, 21.859], [9.365, 3.783, 16.406], [9.441, 4.642, 19.817], [0.569, 2.824, 18.612], [5.92, 2.812, 18.255], [4.04, 9.869, 17.956], [2.803, 2.382, 17.366], [0.406, 7.99, 23.675], [0.102, 4.626, 17.965], [5.661, 0.993, 23.673], [9.473, 7.987, 22.148], [5.654, 4.492, 23.679], [8.021, 9.686, 19.588], [4.227, 0.994, 22.147], [2.846, 7.989, 23.618], [6.805, 6.242, 23.251], [5.342, 2.745, 21.858], [2.532, 2.655, 19.489], [5.334, 6.244, 21.864], [2.794, 9.935, 19.488], [2.815, 9.74, 21.662], [5.091, 8.263, 18.091], [10.416, 0.933, 18.428], [1.429, 10.144, 17.624], [1.558, 9.737, 23.243], [4.385, 6.359, 18.375], [8.067, 9.74, 21.663], [7.372, 2.355, 19.607], [0.404, 4.488, 23.677], [9.478, 0.989, 22.145], [6.808, 9.741, 23.245], [3.839, 1.149, 20.012], [4.737, 4.44, 16.612], [1.554, 6.236, 23.247], [4.118, 8.198, 20.027], [2.327, 2.512, 13.026], [1.821, 0.623, 13.497], [4.912, 7.98, 16.131], [10.404, 4.474, 14.587], [7.664, 0.615, 12.414], [8.931, 7.899, 20.132], [8.972, 6.131, 14.641], [7.598, 8.712, 14.638], [6.991, 5.835, 17.777], [5.498, 4.605, 18.406], [2.828, 9.02, 14.731], [3.825, 2.276, 14.652], [6.987, 9.328, 13.08], [5.93, 1.844, 14.095], [1.912, 0.769, 15.735], [4.621, 3.579, 10.084], [8.079, 7.188, 16.302], [10.133, 7.781, 13.887], [3.011, 9.632, 12.685], [2.29, 7.588, 16.862], [7.774, 2.009, 15.204], [1.731, 4.931, 19.074], [0.607, 3.47, 12.154]]}, "notes_on_the_results": {"known_limit": "Where our DFT code holds a lanthanide's 4f shell in the core, it uses pslibrary's PAW files with an added f projector. That projector was set by agreement with VASP, so a repeat in VASP isn't wholly independent. "}, "run_times": ["melt and quench of 2 cells with the learned potential PET-MAD, 64 runs (166 atoms): 2,017 to 4,886 s each on 4 vCPUs (AMD EPYC, Intel Xeon).", "r²SCAN relaxation in our DFT code, 128 runs (166 atoms): 128 to 1,450 s each on 16 vCPUs (AMD EPYC, Intel Xeon).", "HSE06 single point in our DFT code, 4 runs (166 atoms): 413 to 630 s each on 16 vCPUs (AMD EPYC)."]}